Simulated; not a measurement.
{"formula": "InAlTe2", "space_group": "I4/mcm", "property": "electronic permittivity and Born charges", "method": {"name": "HSE06 perturbation theory, with the ions held, on the structure from r²SCAN+rVV10", "program": "dft", "known_error": "In our tests of HSE06 on 19 crystals without moments, the electronic permittivity was typically 2% from the measured one, and at worst 35% too low."}, "caution": "Some of these results are doubtful; see the notes after them.", "values": {"electronic_permittivity": null, "refractive_index": null, "principal_refractive_indices": null, "birefringence": null, "reflectance_below_the_gap": null, "electronic_polarisability_Å3_per_formula_unit": null, "electronic_permittivity_tensor": null, "born_charges_e": null}, "structure": {"cell": {"a": 8.495, "c": 6.717}, "sites": [["In", "4a", 0, 0, 0.25], ["Al", "4b", 0, 0.5, 0.25], ["Te", "8h", 0.1695, 0.6695, 0]], "relaxed_in": "r²SCAN+rVV10", "starting_structure": "a calculated one, made by putting other elements into a structure from the Materials Project or the Crystallography Open Database and relaxing it with the learned potential PET-OMat"}, "ground_state": {"method": "r²SCAN+rVV10", "program": "dft", "energy_above_hull_meV_per_atom": 0, "magnetic_order": "none"}, "notes_on_the_results": {"notes": ["The numbers that follow are only as calculated, and are too unsure to count as results. In HSE06 the least direct gap is under our limit of 0.3 eV, below which the response to a field may not be converged.", "Electronic permittivity ε∞, with the ions held: 11.19 in the plane of a and b and 11.96 along c, with a mean of 11.45. Well below the gap and above the vibrations, the mean gives a refractive index of 3.383, and the birefringence is 0.114, with the higher index for a field along c.", "Born charges in e, as means over directions: In +2.88, Al +2.46 (principal values +1.94, +1.94 and +3.51), Te −2.67 (principal values −3.07, −2.49 and −2.44).", "Where the gap without exact exchange is narrow or closed, as it is here, HSE06's electronic permittivity can be far off.", "Spin–orbit coupling closes the gap in r²SCAN+rVV10, so these values, which leave it out, may be far off.", "The structure's stability wasn't tested in HSE06. In r²SCAN+rVV10 a vibration at Γ is imaginary, at 33i cm⁻¹.", "The remaining notes are on the crystal's structure and ground state.", "In r²SCAN+rVV10, a gap as narrow as this crystal's is often half the real one, or less."]}, "run_times": {"this_property": ["HSE06 single point (8 atoms, 32 k-points): 14 s on 16 vCPUs (AMD EPYC).", "HSE06 DFPT permittivity and Born charges with their ground state (8 atoms, 32 k-points, 64-point k-mesh for the field's response in a reduced basis, 480-point k-mesh for the sum of the electric susceptibility, 2×2×2 k-mesh for the exact exchange in that response): 11 min on 32 vCPUs (AMD EPYC).", "Together these used 6.2 vCPU-hours."]}}